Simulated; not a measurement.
{"formula": "HfTa2Mn9", "space_group": "R-3m", "property": "relaxed structure and formation energy", "method": {"name": "r²SCAN", "program": "dft", "known_error": "On magnetic metals in our tests, it missed measured formation enthalpies by 0.08 eV per atom and volumes by 2% on average. Its competing phases and elements may have used any of our builds. Put on one zero, their energies agreed within 0.13 meV per atom in nine of ten, but about one magnetic run in fifty ended in another state."}, "notes": ["A learned potential took the relaxation's first steps, and DFT finished it. No distortion of lower symmetry was looked for, except any that an order of spins or orbitals brings, so the crystal may be unstable against one.", "The values with spin–orbit coupling rest on a further run, with no atom moved and the spins started along c. All the others leave it out.", "The hull is built from a list of measured and predicted phases of these elements, in the same method. Most of those were relaxed by a learned potential and then loosely by DFT, which in a few left the potential's cell as it was.", "In our tests the cohesive energies of 22 transition metals missed by 0.4 eV per atom on average, and a compound carries its elements' errors in proportion.", "The states at the Fermi level are averaged over about 0.1 eV.", "A label such as Mn1 counts that element's sites, in the structure's order.", "The formation energy is relative to hcp Hf, bcc Ta and antiferromagnetic δ-Mn (lower in r²SCAN than its usual form).", "Our list of phases has no other structure of this formula, so none was compared.", "r²SCAN can give a metal moments that are too large, or that the real one lacks, and can choose the wrong order.", "r²SCAN's large moments on Mn made several metals' volumes over 5% too large in our tests."], "caution": "Some of these results are doubtful; see the notes after them.", "structure": {"cell": {"a": 4.994, "c": 24.101}, "sites": [["Hf", "3a", 0, 0, 0], ["Ta", "6c", 0, 0, 0.1417], ["Mn", "3b", 0, 0, 0.5], ["Mn", "6c", 0, 0, 0.3368], ["Mn", "18h", 0.1617, 0.8383, 0.2473]], "relaxed_in": "r²SCAN", "before_relaxation": {"source": "a calculated one from the Alexandria database", "space_group": "R-3m", "cell": {"a": 4.776, "c": 23.675}, "sites": [["Hf", "3a", 0, 0, 0], ["Ta", "6c", 0, 0, 0.1411], ["Mn", "3b", 0, 0, 0.5], ["Mn", "6c", 0, 0, 0.3383], ["Mn", "18h", 0.1611, 0.8389, 0.2492]]}}, "values": {"formation_energy_eV_per_atom": -0.012, "energy_above_hull_meV_per_atom": 79, "cohesive_energy_eV_per_atom": 4.29, "band_gap_eV": 0.0, "states_at_fermi_level_per_eV_per_atom": 0.65, "unenhanced_sommerfeld_coefficient_mJ_per_K2_per_mol_of_atoms": 1.53, "density_g_per_cm3": 9.9, "volume_Å3_per_atom": 14.46, "magnetic_order": "antiferromagnetic", "kind_of_order_is_decided_in_this_method": true, "net_moment_μB_per_formula_unit": 0.0, "formation_energy_with_spin_orbit_eV_per_atom": -0.015, "band_gap_with_spin_orbit_eV": 0.0, "states_at_fermi_level_with_spin_orbit_per_eV_per_atom": 0.64, "dimensions_of_bonding": 3, "is_polar": false, "nearest_neighbours_Å": {"Mn–Mn": 2.42, "Ta–Mn": 2.83, "Hf–Mn": 2.88}, "neighbours": {"Hf": "18 Mn (6 at 2.88 and 12 at 3.25 Å) and 2 Ta at 3.41 Å", "Ta": "12 Mn (6 at 2.83, 3 at 2.90 and 3 at 2.95 Å), 3 Ta at 3.12 Å and 1 Hf at 3.41 Å", "Mn1": "6 Mn at 2.45 Å and 6 Ta at 2.95 Å [icosahedron]", "Mn2": "9 Mn (3 at 2.48, 3 at 2.57 and 3 at 2.89 Å) and 3 Hf at 2.88 Å", "Mn3": "7 Mn at 2.42 to 2.57 Å, 3 Ta (2 at 2.83 and 1 at 2.90 Å) and 2 Hf at 3.25 Å [icosahedron]"}, "lowest_mixture_of_other_formulas": [{"formula": "Mn", "share_of_atoms": 0.417}, {"formula": "TaMn", "space_group": "Pm-3m", "share_of_atoms": 0.333, "formation_energy_eV_per_atom": -0.131, "structure_is_by_analogy": true}, {"formula": "HfMn2", "space_group": "P6_3/mmc", "share_of_atoms": 0.25, "formation_energy_eV_per_atom": -0.192, "structure_is_from": "the Materials Project"}], "energy_above_that_mixture_meV_per_atom": 79}, "notes_on_the_results": {"notes": ["In its magnetic order, a distortion strains the crystal by up to 1.3% and shifts atoms by up to 0.08 Å, which is averaged out in the structure that is given."]}, "run_times": {"relaxation_and_ground_state": ["The learned potential PET-OMat, first guess at the structure, which DFT may not use (12 atoms): 9 s on 4 vCPUs (Intel Xeon).", "r²SCAN single point, 21 runs (12 atoms): from 16 s (64 k-points, spin-polarised) to 62 s (256 k-points, spin-polarised, light settings) on 4 vCPUs (Intel Xeon), summing to 12 min.", "r²SCAN single point, 59 runs (spin-polarised): from 9 s (12 atoms, 500 k-points) to 78 s (24 atoms, 270 k-points) on 16 vCPUs, summing to 27 min.", "r²SCAN relaxation, 11 runs (spin-polarised): from 18 s (12 atoms, 256 k-points, 7 steps) to 1.8 min (24 atoms, 128 k-points, 9 steps) on 16 vCPUs (AMD EPYC), summing to 10 min.", "r²SCAN single point (12 atoms, 256 k-points, spin-polarised, light settings): 70 s on 4 vCPUs (Intel Xeon).", "r²SCAN single point, 2 runs (12 atoms, 256 k-points, spin-polarised, light settings): 84 s to 6.1 min each on 16 vCPUs (AMD EPYC).", "r²SCAN single point with band energies (24 atoms, 270 k-points, bands at 180 k-points, spin-polarised): 2.4 min on 16 vCPUs (AMD EPYC).", "r²SCAN single point with density of states (24 atoms, 64 k-points, 512-point k-mesh for the density of states, spin-polarised): 68 s on 16 vCPUs (AMD EPYC).", "r²SCAN+SOC single point with density of states (24 atoms, 64 k-points, 512-point k-mesh for the density of states): 3.3 min on 16 vCPUs (AMD EPYC).", "Together these used 15 vCPU-hours."]}}